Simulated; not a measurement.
{"formula": "Ga4SiO8", "space_group": "C2/m", "property": "point defect", "of": {"defect": "Sn on Ga's site", "site": ["Ga", "4i", 0.2435, 0, 0.6434]}, "method": {"name": "HSE06 supercell at one k-point, with the atoms held where r²SCAN left them after a search in PBEsol, and corrected for its size", "program": "VASP 6.6.1, with our DFT code for the band gap and the permittivities, and pydefect 0.10.1 for the correction"}, "notes": ["Charges from +1 to −1 were calculated, in a supercell of 78 atoms whose images lie 9.6 Å apart. There, at one mean-value k-point, away from Γ, VASP relaxed twelve defect structures with PBEsol, and then, with r²SCAN, the best at each charge that the defect held. A relaxation stops, often at its first step in the second functional, once it is predicted to gain under 4 meV more in the first or 8 meV in the second, and that gain is counted. One that runs out of steps may have up to 50 meV left. The size correction (after Kumagai and Oba) uses a static permittivity of 8.8 to 12.5 by axis. Of two sites it is on the one that is lowest at a charge of +1, by 0.73 eV in PBEsol. Its other charges were started only there, and on another site its levels may differ.", "Only the nearest neighbours are listed, so longer bonds may be left out.", "The remaining notes are on the crystal's structure and ground state.", "The gap in r²SCAN is typically 20 to 30% too narrow, by our tests."], "caution": "Some of these results are doubtful; see the notes after them.", "values": {"host_band_gap_eV": 4.59, "stable_charges": [1, 0], "further_charges_may_be_stable": true, "transition_levels": [{"charges": "+1/0", "above_valence_band_eV": 4.55, "below_conduction_band_eV": 0.04, "kind": "shallow donor"}]}, "structure": {"cell": {"a": 12.291, "b": 2.942, "c": 9.311, "beta": 126.2}, "sites": [["Ga", "4i", 0.2435, 0, 0.6434], ["Ga", "4i", 0.461, 0, 0.2774], ["Si", "2a", 0, 0, 0], ["O", "4i", 0.1156, 0, 0.7031], ["O", "4i", 0.1523, 0, 0.2066], ["O", "4i", 0.3544, 0, 0.5367], ["O", "4i", 0.4447, 0, 0.0681]], "relaxed_in": "r²SCAN", "starting_structure": "a calculated one from the Alexandria database"}, "ground_state": {"method": "r²SCAN", "program": "our DFT code", "energy_above_hull_meV_per_atom": 65, "magnetic_order": "none"}, "notes_on_the_results": {"notes": ["VASP then ran HSE06 on three of the defect's structures and on the perfect cell, with the atoms held. Those are the states that were stable in r²SCAN or might become so, and the hybrid hasn't tested any other charge. The valence-band top is the perfect cell's highest level, moved by r²SCAN's step from its k-point to the true top, and the gap of 4.6 eV is HSE06's by our DFT code.", "As the Fermi level rises through the gap, the defect's charge goes from +1 to 0. (+1/0) is shallow: no deeper state of its electron was found, and a hydrogen-like model with a calculated band mass of 0.32 free-electron masses binds it by roughly 0.04 eV. No negative state was found to be stable in the gap (but no starting structure put a second electron into the first one's distortion).", "Counting from the valence-band top, the study from r²SCAN's energies, in the same gap, has (+1/0) at 4.53 eV. That study's energy at a charge of 0 isn't plain r²SCAN's, whose self-interaction tends to spread a carrier. The trapped electron's energy is taken from its orbital, as calculated in the same structure without that carrier. Not all of that study's levels are settled.", "At a charge of +1, it has 6 O at 2.00 to 2.13 Å, where Ga had 6 O at 1.91 to 2.11 Å.", "At a charge of −1 the extra electrons spread widely from each of the search's usual starting structures that settled in PBEsol, whose conduction band lies too low. So four distorted starting structures were relaxed again at a k-point where that band lies 0.96 eV higher. The lowest structure that kept those electrons localised was relaxed in r²SCAN at the usual k-point, and kept them there too.", "A shallow level's depth isn't the hybrid's own, since the model takes its mass and permittivity from the study in r²SCAN. HSE06 often makes so wide a gap too narrow, by a few tenths of an eV or, in the widest, by over 2 eV, so levels may lie further from one edge or both than is given, and one just inside the true gap may be missed."], "on_the_method": {"known_error": "Twenty donors' levels were 0.13 eV from measured ones on average, but the eight deeper than 0.1 eV were 0.3 off and the worst 1.2."}}, "run_times": {"this_property": ["Our DFT code, r²SCAN single point (13 atoms, 81 k-points): 6 s on 4 vCPUs (AMD EPYC).", "Our DFT code, HSE06 single point with band energies (13 atoms, 48 k-points, bands at 1 k-point): 34 s on 16 vCPUs (AMD EPYC).", "Our DFT code, r²SCAN single point with band energies (13 atoms, 144 k-points, bands at 4 k-points): 9 s on 4 vCPUs (AMD EPYC).", "Our DFT code, r²SCAN DFPT Γ-point phonons, permittivity and Born charges with their ground state (13 atoms, 81 k-points, further k-points of its own for the field's response): 24 s on 16 vCPUs (AMD EPYC).", "pydefect, finite-size charge corrections, 17 runs: 2 to 4 s each on 4 vCPUs (AMD EPYC), summing to 40 s.", "Its runs, timed or not, include those on the perfect crystal, and the semilocal search for the defect's structures."]}}